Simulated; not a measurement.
{"formula": "Yb3Cu2O4Br2", "space_group": "I4/mmm", "property": "relaxed structure and formation energy", "method": {"name": "r²SCAN+rVV10", "program": "dft", "known_error": "On layered crystals in our tests, it missed measured formation enthalpies by 0.08 eV per atom and volumes by 1.9% on average. Its competing phases and elements may have used any of our builds. Put on one zero, their energies agreed within 0.13 meV per atom in nine of ten, but about one magnetic run in fifty ended in another state."}, "notes": ["The values with spin–orbit coupling rest on a further run, with no atom moved and the spins started along c. All the others leave it out.", "The hull is built from a list of measured and predicted phases of these elements, in the same method. Most of those were relaxed by a learned potential and then loosely by DFT, which in a few left the potential's cell as it was.", "In our tests the cohesive energies of 22 transition metals missed by 0.4 eV per atom on average, and a compound carries its elements' errors in proportion.", "The states at the Fermi level are averaged over about 0.1 eV.", "A label such as Yb1 counts that element's sites, in the structure's order.", "The formation energy is relative to fcc Yb, fcc Cu, O₂ molecules and solid Br₂.", "r²SCAN+rVV10 can give a metal moments that are too large, or that the real one lacks, and can choose the wrong order."], "caution": "Some of these results are doubtful; see the notes after them.", "values": {"formation_energy_eV_per_atom": -2.211, "energy_above_hull_meV_per_atom": 251, "cohesive_energy_eV_per_atom": 4.88, "band_gap_eV": 0.0, "states_at_fermi_level_per_eV_per_atom": 1.25, "unenhanced_sommerfeld_coefficient_mJ_per_K2_per_mol_of_atoms": 2.94, "density_g_per_cm3": 8.44, "volume_Å3_per_atom": 15.57, "magnetic_order": "ferromagnetic", "kind_of_order_is_decided_in_this_method": false, "net_moment_μB_per_formula_unit": 0.94, "formation_energy_with_spin_orbit_eV_per_atom": -2.211, "band_gap_with_spin_orbit_eV": 0.0, "states_at_fermi_level_with_spin_orbit_per_eV_per_atom": 1.5, "dimensions_of_bonding": 2, "is_polar": false, "nearest_neighbours_Å": {"Cu–O": 1.95, "Yb–O": 2.44, "Cu–Br": 3.05}, "neighbours": {"Yb1": "8 O at 2.49 Å, 2 Yb at 3.04 Å and 8 Cu at 3.08 Å [YbO₈ cube]", "Yb2": "4 O at 2.44 Å, 1 Yb at 3.04 Å, 5 Br (4 at 3.08 and 1 at 3.90 Å) and 4 Cu at 3.20 Å [4 more Yb at 3.88 Å]", "Cu": "4 O at 1.95 Å, 1 Cu at 2.79 Å, 1 Br at 3.05 Å and 4 Yb at 3.08 Å", "O": "2 Cu at 1.95 Å (170° apart) and 4 Yb (2 at 2.44 and 2 at 2.49 Å)", "Br": "1 Cu at 3.05 Å and 5 Yb (4 at 3.08 and 1 at 3.90 Å)"}, "lowest_mixture_of_other_formulas": [{"formula": "Yb2O3", "space_group": "Ia-3", "share_of_atoms": 0.455, "formation_energy_eV_per_atom": -3.543, "structure_is_from": "the Materials Project"}, {"formula": "YbOBr", "space_group": "R-3m", "share_of_atoms": 0.273, "formation_energy_eV_per_atom": -2.889, "structure_is_by_analogy": true}, {"formula": "Cu3Br4", "space_group": "P-43m", "share_of_atoms": 0.159, "formation_energy_eV_per_atom": -0.405, "structure_is_from": "OQMD"}, {"formula": "Cu", "share_of_atoms": 0.114}], "energy_above_that_mixture_meV_per_atom": 251}, "structure": {"cell": {"a": 3.878, "c": 22.774}, "sites": [["Yb", "2a", 0, 0, 0], ["Yb", "4e", 0, 0, 0.1334], ["Cu", "4e", 0, 0, 0.4386], ["O", "8g", 0, 0.5, 0.0687], ["Br", "4e", 0, 0, 0.3048]], "relaxed_in": "r²SCAN+rVV10", "before_relaxation": {"source": "a calculated one from the Alexandria database", "space_group": "I4/mmm", "cell": {"a": 3.832, "c": 24.176}, "sites": [["Yb", "2a", 0, 0, 0], ["Yb", "4e", 0, 0, 0.1256], ["Cu", "4e", 0, 0, 0.4381], ["O", "8g", 0, 0.5, 0.0644], ["Br", "4e", 0, 0, 0.3153]]}}, "notes_on_the_results": {"notes": ["DFT reaches this structure both by itself and after a learned potential has taken the relaxation's first steps. No distortion of lower symmetry was looked for, except any that an order of spins or orbitals brings, so the crystal may be unstable against one.", "Through its 8 O, Yb1 shares faces with 2 Yb, edges with 4 Yb and 8 Cu, and corners with 8 Yb. Through its 4 O and 5 Br, Yb2 shares faces with 5 Yb and 4 Cu, edges with 4 Yb, and corners with 8 Yb and 1 Cu. Through its 4 O and 1 Br, Cu shares faces with 4 Yb, edges with 4 Yb, and corners with 1 Yb and 4 Cu (Cu–O–Cu 170°).", "The strongest bonds, judged by their lengths, form layers, and the shortest contact between those is Br–Br at 3.71 Å.", "The YbOBr in the mixture lies 5 meV per atom below a measured form, which is in space group P4/nmm (COD 1542172).", "No other structure of this formula was found to lie lower.", "r²SCAN binds trivalent Yb too weakly, by about 0.6 eV for each Yb atom beyond its usual error, and divalent YbCl₂ by 0.4, in our tests against measurement. It also puts Yb's filled 4f levels too high, which narrows the gap of a compound of divalent Yb or closes it. r²SCAN binds monovalent Cu in oxides too weakly against divalent Cu and the metal, by about 0.1 eV for each Cu atom in our test against measurement. So it makes Cu₂O unstable against CuO and Cu, though the real one is stable. r²SCAN binds monovalent Cu in halides too weakly against divalent Cu and the metal, by 0.3 to 0.5 eV for each Cu atom in our tests against measurement. So it makes the real CuCl, CuBr and CuI unstable, and halides with less Cu too stable.", "The magnetic order is undecided, since the lowest states are too close to rank with confidence.", "Spin–orbit coupling's change in the states at the Fermi level is so large that it may come from a sharp peak in the density of states, and is then unreliable.", "With an open 4f shell on Yb, the crystal may really have a gap: in our tests r²SCAN left none in NaYbS₂, to which HSE06 gave 2.2 eV."]}, "run_times": {"relaxation_and_ground_state": ["The learned potential PET-MAD, first guess at the structure, which DFT may not use (11 atoms): 12 s on 4 vCPUs (AMD EPYC).", "r²SCAN+rVV10 single point, 12 runs (11 atoms): from 4 s (128 k-points, light settings) to 11 s (100 k-points, spin-polarised, light settings) on 4 vCPUs (AMD EPYC), summing to 95 s.", "r²SCAN+rVV10 single point, 7 runs (spin-polarised, light settings): from 11 s (22 atoms, 64 k-points) to 2.7 min (44 atoms, 128 k-points) on 16 vCPUs, summing to 4.2 min.", "r²SCAN+rVV10 relaxation, 7 runs (spin-polarised): from 13 s (11 atoms, 675 k-points, 4 steps) to 28 min (44 atoms, 400 k-points, 5 steps) on 16 vCPUs, summing to 35 min.", "r²SCAN+rVV10 single point with band energies (11 atoms, 1,600 k-points, bands at 119 k-points, spin-polarised): 44 s on 16 vCPUs (Intel Xeon).", "r²SCAN+rVV10 single point with density of states (11 atoms, 144 k-points, 1,152-point k-mesh for the density of states, spin-polarised): 18 s on 16 vCPUs (Intel Xeon).", "r²SCAN+rVV10+SOC single point with density of states (11 atoms, 144 k-points, 1,152-point k-mesh for the density of states): 60 s on 16 vCPUs (Intel Xeon).", "Together these used 11 vCPU-hours."]}}